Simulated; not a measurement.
{"formula": "CaAu2Ge2", "space_group": "I4/mmm", "property": "Mössbauer parameters", "of": {"nucleus": "197Au"}, "method": {"name": "r²SCAN", "program": "dft", "known_error": "Those of linear gold(I) were 11 to 38% too small, and those of square-planar gold(III) up to 1.9 mm/s off, most of all where the measured one is near zero."}, "notes": ["Spin–orbit coupling is left out, which can move the gradients at and beside Au. In our tests it moved some heavy elements' by next to nothing, and Bi's in Bi₂Se₃ by over half.", "The line was fitted to shifts from −1.47 to +2.45 mm/s, so one outside that range may be further off.", "The remaining notes are on the crystal's structure and ground state.", "A crystal with this formula and space group has been made, but this one began from another, predicted structure, and needn't have the same arrangement of atoms."], "structure": {"cell": {"a": 4.117, "c": 12.282}, "sites": [["Ca", "2a", 0, 0, 0], ["Au", "4e", 0, 0, 0.3904], ["Ge", "4d", 0, 0.5, 0.25]], "relaxed_in": "r²SCAN", "starting_structure": "a calculated one from the Alexandria database"}, "values": {"sites": {"Au": {"isomer_shift_mm_per_s": null, "quadrupole_splitting_mm_per_s": -2.73, "Vzz_1e21_V_per_m2": -25.8, "asymmetry": 0, "Vzz_axis": "along c (towards a neighbouring Au)"}}}, "ground_state": {"method": "r²SCAN", "program": "dft", "energy_above_hull_meV_per_atom": 132, "magnetic_order": "none"}, "notes_on_the_results": {"notes": ["The parameters are for atoms at rest. Velocities are for the γ ray of 77.3 keV. The splitting has the sign of eQVzz, for the ground level's tabulated quadrupole moment Q of +547 mb (Stone, IAEA, INDC(NDS)-0833, 2021).", "At Au the isomer shift comes out as +3.66 mm/s.", "By Löwdin's projections in the DFT code, Au's d orbitals hold 9.60 electrons, and dxy + dx²−y² − (dxz + dyz)/2 − dz² is 0.00, with z along the axis of Vzz. These counts move charge from anions to cations, so they compare only between sites with like neighbours, and to about 0.03 electron. A positive imbalance makes Vzz more positive, but uneven p orbitals, which aren't counted, often outweigh it.", "The isomer shift is against a source in Pt, from the density at the nucleus by a straight line that is fitted to the measured shifts of 12 sites. It misses those by nearly a fifth of their range, so the shift isn't given as a value.", "The remaining notes are on the crystal's structure and ground state.", "Another structure of this formula, a measured one (COD 7209401) in space group I4/mmm too but with its atoms arranged differently, lies 92 meV per atom below the crystal."]}, "run_times": {"this_property": ["r²SCAN single point with electric field gradients (5 atoms, 4,000 k-points): 57 s on 4 vCPUs (Intel Xeon).", "r²SCAN single point with electric field gradients on a coarser k-mesh as a check (5 atoms, 1,944 k-points): 28 s on 4 vCPUs (Intel Xeon).", "r²SCAN single point (5 atoms, 864 k-points): 13 s on 4 vCPUs (Intel Xeon).", "Together these used 6.5 vCPU-minutes."]}}